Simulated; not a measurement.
{"formula": "YInCl4", "space_group": "C2/c", "property": "orbital make-up of the electronic states", "method": {"name": "r²SCAN+rVV10, with Löwdin's projections of the states", "program": "our DFT code", "known_error": "In our tests on 61 crystals, our DFT code and VASP agreed within 0.05 eV on a centre and 1 point on a share nine times in ten, but another choice of orbitals often changes a share by 10 to 60% of itself, and typically moves a centre by 0.1 eV, or by 0.3 for an early metal's d and 0.7 for a metal's p."}, "notes": ["Our DFT code projects the states on free atoms' orbitals, made orthogonal by Löwdin's method, and our own script averages over energy, so counts and shares are approximate.", "A shell's centre is the mean energy of the middle 80% of its filled states, over all its element's atoms, and its marks are the means around their 10% and 90% points. Its count includes its share of the bonds, so a formally empty shell has one too.", "Energies are from the valence-band top, and states are counted down to −17 eV. A shell may have gaps between its marks, so its centre is a mean and needn't be a level. Weight in a distant band can pull a mark far out, and the centre too.", "The shares of the highest filled and the lowest empty state are means over any states that are degenerate with them. Those within 0.3 eV can differ, since a flatter band nearby can outweigh that state.", "The rest of the states lies in shells that aren't named, such as most elements' outer s, or in no orbital, as between the atoms. Most metals' empty p shells aren't projected on, so their neighbours' counts and shares take in part of that weight.", "The d shell of Y is wide enough to take in part of the neighbours' states, so its weight in the filled states can be too high.", "These states are calculated without spin–orbit coupling, which would split In 5p.", "The remaining notes are on the crystal's structure and ground state.", "The gap of a halide in r²SCAN+rVV10 is typically 25 to 35% too narrow, by our tests."], "structure": {"cell": {"a": 15.948, "b": 6.421, "c": 7.082, "beta": 106.46}, "sites": [["Y", "4c", 0.25, 0.25, 0], ["In", "4e", 0, 0.2674, 0.25], ["Cl", "8f", 0.0962, 0.0941, 0.9604], ["Cl", "8f", 0.1906, 0.4141, 0.6417]], "relaxed_in": "r²SCAN+rVV10", "starting_structure": "a calculated one from the Alexandria database"}, "values": {"filled_shells": {"Y 4d": {"electrons_per_atom": 1.6, "centre_eV": null, "lower_mark_eV": null, "upper_mark_eV": -2.1}, "In 5s": {"electrons_per_atom": 1.9, "centre_eV": -1.73, "lower_mark_eV": -4.5, "upper_mark_eV": -0.2}, "In 5p": {"electrons_per_atom": 0.8, "centre_eV": null, "lower_mark_eV": null, "upper_mark_eV": -0.5}, "Cl 3p": {"electrons_per_atom": 5.4, "centre_eV": -2.73, "lower_mark_eV": -4.1, "upper_mark_eV": -1.6}}, "shares_within_0.3_eV_of_the_valence_band_top_percent": {"In 5s": 55, "Cl 3p": 34, "In 5p": 7, "Y 4d": 2, "the rest": 1}, "shares_within_0.3_eV_of_the_conduction_band_bottom_percent": {"Y 4d": 75, "In 5p": 16, "Cl 3p": 4, "the rest": 5}, "shares_of_the_highest_filled_state_percent": {"In 5s": 60, "Cl 3p": 33, "In 5p": 6, "the rest": 1}, "shares_of_the_lowest_empty_state_percent": {"Y 4d": 80, "In 5p": 12, "Cl 3p": 3, "the rest": 4}}, "ground_state": {"method": "r²SCAN+rVV10", "program": "our DFT code", "energy_above_hull_meV_per_atom": 25, "magnetic_order": "none"}, "notes_on_the_results": {"notes": ["Part of Y 4d lies far down, among the s bands, which pull its lower mark down to −14.9 eV, and can pull its centre too, which comes out at −4.82 eV, so neither is given as a value.", "Part of In 5p lies far down, among the s bands, which pull its lower mark down to −14.8 eV, and can pull its centre too, which comes out at −4.77 eV, so neither is given as a value."]}, "run_times": {"this_property": ["Our DFT code, r²SCAN+rVV10 single point with density of states (12 atoms, 100 k-points, 800-point k-mesh for the density of states): 87 s on 16 vCPUs (Intel Xeon)."]}}